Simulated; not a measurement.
{"formula": "Nb3Sn", "space_group": "Pm-3n", "property": "the thermal expansion, the Grüneisen parameter, and the volume and bulk modulus when warm", "method": {"name": "quasi-harmonic phonons, starting from the crystal as relaxed in r²SCAN", "program": "The DFT code; the learned potential PET-OMAD; the learned potential PET-MAD; the learned potential PET-OMat", "settings": {"functional": "PBEsol", "axes": false}, "run_in": "PBEsol", "by_quantity": ["bulk modulus: PBEsol, Reuss's bound at 300 K, on the crystal relaxed again in that", "Grüneisen parameter, linear thermal expansion: PBEsol, quasi-harmonic to first order, at 300 K, on the crystal relaxed again in that", "heat capacity: PBEsol, quasi-harmonic to first order, at constant pressure, with the electrons' part, if any, at 300 K, on the crystal relaxed again in that", "mean linear thermal expansion: PBEsol, quasi-harmonic to first order, on the crystal relaxed again in that"], "in_general": "Phonons at a few wavevectors are calculated with the crystal pulled and pushed, after relaxing it in the chosen functional. Grüneisen's relation gives the expansion, at the volume of 0 K. Further anharmonicity and magnetic disorder are left out. For 50 simple crystals at 300 K, PBEsol and r²SCAN were typically 5–10% off measurement, and one time in ten a quarter off (Adachi, 2009; Corruccini and Gniewek, 1961; others). The DFT code gives the forces and stresses. Our own scripts take the compliance and the phonons by finite differences, and sum over the modes. Learned potentials, on structures that they relaxed, usually guide the choice of wavevectors and swelling.", "caveats": ["Learned potentials only chose its wavevectors and screened its stability.", "This first-order formula was chosen here over the full quasi-harmonic one because it matched measured expansions better, and this crystal may have been among those compared."]}, "structure": {"cell": {"a": 5.304}, "sites": [["Nb", "6c", 0.25, 0, 0.5], ["Sn", "2a", 0, 0, 0]], "relaxed_in": "r²SCAN", "starting_structure": "a measured one from the Crystallography Open Database"}, "values": {"mean_linear_thermal_expansion_at_300_K_by_PBEsol_in_10⁻⁶/K": 7.9, "mean_linear_thermal_expansion_from_300_to_1000_K_by_PBEsol_in_10⁻⁶/K": 8.3, "mean_Grüneisen_parameter_at_300_K_by_PBEsol": 1.84, "thermal_pressure_coefficient_at_300_K_by_PBEsol_in_MPa/K": 4.14, "Reuss_bulk_modulus_at_300_K_by_PBEsol_in_GPa": "171.5 (and 176.2 at 0 K without vibrations)", "heat_capacity_at_constant_pressure_at_300_K_by_PBEsol_in_J/(K·mol_of_atoms)": 25.1, "volume_at_300_K_with_vibrations_by_PBEsol_in_Å³_per_atom": "18.32 (and 18.18 without them)", "mean_linear_thermal_expansion_at_300_K_in_the_full_quasi-harmonic_approximation_by_PBEsol_in_10⁻⁶/K": 8.2, "share_of_the_positive_part_of_the_expansion_at_300_K_that_modes_with_a_negative_Grüneisen_parameter_cancel_by_PBEsol_in_%": 0}, "notes_on_the_results": {"notes": ["Thermal expansion, quasi-harmonic to first order, in the DFT code with PBEsol, after relaxing the crystal again in that method, to 18.18 Å³ per atom. There it has lost its moments, so these are the phonons of another electronic state. The phonons are frozen waves at one special wavevector, in a supercell of 32 atoms, with the crystal pulled and pushed by up to 0.8%. The wavevectors were chosen by the learned potentials PET-OMAD and PET-MAD, which give 9.7 and 6.6 × 10⁻⁶/K for the mean coefficient, on structures that the potentials relaxed and DFT didn't. In our tests such a set typically missed a denser one's mean coefficient by 1%, and one time in ten by 4%.", "At 300 K the mean linear coefficient is 7.9 × 10⁻⁶/K. The mean coefficient is 5.7 at 100 K, 7.5 at 200 K, 8.1 at 400 K, 8.2 at 500 K, 8.3 at 700 K, 8.5 at 1000 K and 8.6 at 1300 K, and averages 8.3 from 300 to 1000 K. The modes and the stiffness are kept as at 0 K, so a real crystal's coefficient usually rises further when hot.", "At 300 K the coefficient is the mean Grüneisen parameter, 1.84, times the heat capacity, 2.25 J/(K cm³), over three times the bulk modulus, 174.6 GPa by Reuss's bound, all at the volume that zero-point motion gives at 0 K. The first two multiply to the thermal pressure coefficient, by which the pressure rises at fixed volume: 4.14 MPa/K. The full quasi-harmonic approximation, which lets the crystal soften as it swells and here, as a simplification, takes each frequency as a straight line in the strain, gives 8.2 × 10⁻⁶/K, which is no surer.", "The lowest third of the modes, at 99 cm⁻¹ on average and with 71% of their kinetic energy on Nb, have a Grüneisen parameter of 2.05, and add 2.9 × 10⁻⁶/K to the mean coefficient. For the middle third (156 cm⁻¹, 95% on Nb) those are 1.63 and 2.3, and for the highest (191 cm⁻¹, 60% on Nb) 1.97 and 2.7. In our test, a finer set of wavevectors typically moved such a parameter by under 0.1, but by up to 0.4, and a frequency by up to 6%. The electrons add 0.1 × 10⁻⁶/K to the mean coefficient. No mode at these wavevectors has a negative Grüneisen parameter.", "Zero-point motion changes the static crystal's volume by +0.26%, and warming to 300 K by a further +0.51%, which makes 18.32 Å³ per atom. That takes the bulk modulus from the static crystal's 176.2 GPa to 171.5. The heat capacity at 300 K is 24.8 J/(K·mol of atoms) at constant volume, and 25.1 at constant pressure. Of each, 0.9 is the electrons'.", "The calculated modes' frequencies follow, in cm⁻¹ at the volume of 0 K, with each one's Grüneisen parameter under an even pressure in brackets. At q = (1/4, 1/4, 1/4): 2 × 72 (1.75), 93 (2.83), 94 (2.46), 2 × 98 (1.85), 2 × 134 (1.95), 2 × 145 (1.74), 148 (1.64), 2 × 158 (1.64), 159 (1.48), 162 (1.58), 2 × 172 (1.61), 179 (2.04), 187 (2.04), 2 × 192 (2.11), 198 (2.07), 2 × 205 (1.89). Here q is in the reciprocal axes of the conventional cell.", "In DFT the crystal is stable at the wavevectors that were calculated, near the volume that zero-point motion gives it, and hasn't been tested elsewhere. The electrons are smeared by 0.25 eV, which can hide an instability that comes from states near the Fermi level. The crystal is stable throughout the zone in the learned potentials PET-OMAD, PET-MAD and PET-OMat, on structures that the potentials relaxed and DFT didn't. Left out are defects, melting and other changes of phase, and any anharmonicity beyond the modes' shift with strain."], "on_the_method": {"caveats": ["The wavevectors were chosen by the learned potentials PET-OMAD and PET-MAD, which give 9.7 and 6.6 × 10⁻⁶/K for the mean coefficient, on structures that the potentials relaxed and DFT didn't. In our tests such a set typically missed a denser one's mean coefficient by 1%, and one time in ten by 4%.", "For the middle third (156 cm⁻¹, 95% on Nb) those are 1.63 and 2.3, and for the highest (191 cm⁻¹, 60% on Nb) 1.97 and 2.7. In our test, a finer set of wavevectors typically moved such a parameter by under 0.1, but by up to 0.4, and a frequency by up to 6%."]}}, "run_times": {"this_calculation": ["PBEsol single point, 10 runs (8 atoms): from 2 s (686 k-points) to 10 s (686 k-points, spin-polarised) on 4 vCPUs, summing to 42 s.", "PBEsol single point, 4 runs (32 atoms, 60 k-points): 19 to 26 s each on 16 vCPUs (AMD EPYC), summing to 89 s.", "PBEsol relaxation (8 atoms, 256 k-points, 5 steps): 7 s on 4 vCPUs (AMD EPYC).", "The learned potential PET-OMAD, relaxation, and quasi-harmonic phonons in supercells (8-atom unit cell): 46 s on 4 vCPUs (Intel Xeon).", "The learned potential PET-MAD, relaxation, and quasi-harmonic phonons in supercells (8-atom unit cell): 75 s on 4 vCPUs (Intel Xeon).", "The learned potential PET-OMat, relaxation, and quasi-harmonic phonons in supercells (8-atom unit cell): 45 s on 4 vCPUs (Intel Xeon).", "Together these used 38 vCPU-minutes."]}}